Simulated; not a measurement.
{"formula": "Ca2Au4Ga3Ge", "space_group": "P-4m2", "property": "electric field gradients and quadrupole couplings", "method": {"name": "r²SCAN", "program": "dft", "known_error": "These runs use's own PAW data, which differ from the ground state's."}, "notes": ["The gradients are for atoms at rest. Vzz is the tensor's principal value of largest size. A coupling is the size of eQVzz/h, for the isotope's tabulated quadrupole moment Q (Stone, IAEA, INDC(NDS)-0833, 2021). A site's number counts its element's sites in the structure's order.", "Spin–orbit coupling is left out, which can move the gradients at and beside Au. In our tests it moved some heavy elements' by next to nothing, and Bi's in Bi₂Se₃ by over half."], "caution": "Some of these results are doubtful; see the notes after them.", "structure": {"cell": {"a": 4.379, "c": 10.63}, "sites": [["Ca", "2g", 0, 0.5, 0.25], ["Au", "1a", 0, 0, 0], ["Au", "1b", 0.5, 0.5, 0], ["Au", "2g", 0, 0.5, 0.6357], ["Ga", "1c", 0.5, 0.5, 0.5], ["Ga", "2g", 0, 0.5, 0.8708], ["Ge", "1d", 0, 0, 0.5]], "relaxed_in": "r²SCAN", "starting_structure": "a calculated one from the Alexandria database"}, "values": {"sites": {"Ca": {"Vzz_1e21_V_per_m2": 0.86, "asymmetry": 0.48, "isotope": "43Ca", "quadrupole_coupling_size_MHz": 0.851, "highest_NQR_line_MHz": 0.178}, "Au1": {"Vzz_1e21_V_per_m2": 4.53, "asymmetry": 0.0, "Vzz_axis": "along c", "isotope": "197Au", "quadrupole_coupling_size_MHz": 59.9, "highest_NQR_line_MHz": 29.9}, "Au2": {"Vzz_1e21_V_per_m2": 5.17, "asymmetry": 0.0, "Vzz_axis": "along c", "isotope": "197Au", "quadrupole_coupling_size_MHz": 68.4, "highest_NQR_line_MHz": 34.2}, "Au3": {"Vzz_1e21_V_per_m2": 4.87, "asymmetry": 0.32, "Vzz_axis": "at right angles to c", "isotope": "197Au", "quadrupole_coupling_size_MHz": 64.4, "highest_NQR_line_MHz": 32.7}, "Ga1": {"Vzz_1e21_V_per_m2": -5.63, "asymmetry": 0.0, "isotope": "69Ga", "quadrupole_coupling_size_MHz": 23.3, "highest_NQR_line_MHz": 11.6}, "Ga2": {"Vzz_1e21_V_per_m2": -1.71, "asymmetry": 0.2, "isotope": "69Ga", "quadrupole_coupling_size_MHz": 7.06, "highest_NQR_line_MHz": 3.55}, "Ge": {"Vzz_1e21_V_per_m2": -5.36, "asymmetry": 0.0, "isotope": "73Ge", "quadrupole_coupling_size_MHz": 25.4, "highest_NQR_line_MHz": 4.24}}}, "ground_state": {"method": "r²SCAN", "program": "dft", "energy_above_hull_meV_per_atom": 26, "magnetic_order": "none"}, "notes_on_the_results": {"notes": ["At Au1, a coarser mesh of k-points changes the gradient by 6%.", "At Au2, a coarser mesh of k-points changes the gradient by 7%.", "At Au3, a coarser mesh of k-points changes the gradient by 11%.", "By Löwdin's projections in the DFT code, Au1's d orbitals hold 9.61 electrons, and dxy + dx²−y² − (dxz + dyz)/2 − dz² is 0.00, with z along the axis of Vzz; Au2's d orbitals hold 9.61 electrons, and dxy + dx²−y² − (dxz + dyz)/2 − dz² is 0.00, with z along the axis of Vzz; Au3's d orbitals hold 9.56 electrons, and dxy + dx²−y² − (dxz + dyz)/2 − dz² is 0.00, with z along the axis of Vzz. These counts move charge from anions to cations, so they compare only between sites with like neighbours, and to about 0.03 electron. A positive imbalance makes Vzz more positive, but uneven p orbitals, which aren't counted, often outweigh it.", "The gradient at Au1, Au2 and Au3 is less sure than the known error says. Those of linear gold(I) were 11 to 38% too small, and those of square-planar gold(III) up to 1.9 mm/s off, most of all where the measured one is near zero.", "At Ca, Ga1, Ga2 and Ge, a coarser mesh of k-points may change the gradient by up to a quarter, or by 0.04 × 10²¹ V/m² where it is small."]}, "run_times": {"this_property": ["r²SCAN single point with electric field gradients (10 atoms, 1,960 k-points): 2.1 min on 4 vCPUs (Intel Xeon).", "r²SCAN single point with electric field gradients on a coarser k-mesh as a check (10 atoms, 968 k-points): 1.8 min on 4 vCPUs (Intel Xeon).", "r²SCAN single point (10 atoms, 432 k-points): 41 s on 4 vCPUs (AMD EPYC).", "Together these used 19 vCPU-minutes."]}}